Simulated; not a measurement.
{"material": "A free film of rutile (P4₂/mnm) TiO2 with (100) faces, 6 layers of cations thick, in a 2×2 cell, at its crystal's own lattice, with 3 × (O replaced by NH) on each face of the cell", "series": ["A free film of rutile (P4₂/mnm) TiO2 with (100) faces, 6 layers of cations thick, in a 2×2 cell, at its crystal's own lattice, with both faces ended alike. What changes is the ending."], "method": "Plane-wave PAW DFT in VASP 6.6.1, with static nuclei and a 600 eV cutoff, on a neutral periodic film of Ti24O42N6H6 with 14 Å of vacuum and a dipole correction. It was cut from the crystal's r²SCAN+rVV10 structure (indexed on a cell of 4.584, 4.584 and 2.951 Å at 90.0°, 90.0° and 90.0°), with a face of 5.901 × 9.168 Å at 90.0°. Energies are on a 2×1 k-mesh that is shifted off Γ. Levels are on a 2×2 one with Γ, which can miss a band's edge, and so are HSE06's energies, as differences from r²SCAN+rVV10's. One-shot HSE06 is HSE06's energy and levels on r²SCAN+rVV10's orbitals, without self-consistency. There is no vibrational energy, substrate or electrode. The learned potential PET-MAD, with an electrostatic term of ours, relaxed 633 arrangements of a face on 1 cut of the crystal, with the inside held, and then 48 whole films. With its steps, r²SCAN+rVV10 relaxed 5 structures, and this is the lowest that keeps the phase. The others ended +0.00, +0.01, +0.03 and +0.06 eV from it. No larger cell was searched, and no other phase unless the film fell into it. Its cations were cut only as they can be in the face's smallest cell. Every atom was free, with no symmetry. The other functionals' values are single points on that structure and on its crystal's. By our own marks, a film keeps its phase if at most a twentieth of its middle layers' bonds break, as few are new, and as vectors they lie within 0.35 Å of the crystal's on average. A bond that moves by over 1.2 Å counts as broken.", "known_errors": ["We have no measured energy for this sort of ending.", "The crystals' ionisation energies in HSE06, one-shot or self-consistent, against 9 from photoemission on oxides and GaN: 7% off on average (our mark is 10%), and 3 are too large in size; the changes between them are 71% off (mark 50%), and 24 of 27 go the right way. This missed our marks.", "A search with twice the effort, from another seed, found a lower form, by over 0.02 J/m², in 3 of 34 films with an ending or moved ions that keep their phase. The largest gain was 0.09 J/m², or 8% of their mean surface energy.", "The records give the forms so found, but a film with no such start may have missed as much.", "With hydrogen on the faces, the levels depend on which of several nearly tied arrangements is lowest. In 33 of our first 94 watered films with several forms, those within 0.1 eV of each other differed by over 0.5 eV in the vacuum's step, and by up to 1.9 eV, or 30% of an ionisation energy.", "In PBEsol, Quantum ESPRESSO's energies for each area differ from VASP's by 1.1% on average, in 82 of our bare films.", "On average over the 83 of our bare TiO2 films that had both, one-shot HSE06 differs from self-consistent HSE06 by 1.2% in the energy for each area, -0.04 eV (-0.4%) in the ionisation energy and +0.40 eV (+10.1%) in the gap.", "All these functionals put the anatase, brookite and α-PbO₂-type crystals under rutile, but calorimetry has the first two 27 and 7 meV per cation over it (Ranade et al., 2002), so comparisons of TiO2's phases are biased against rutile."], "thickness_at_the_crystal's_density_nm": 1.38, "r²SCAN+rVV10_phase": "Of the 72 bonds that its middle has as cut, it has broken 0, and it has made 0 new. As vectors they lie 0.08 Å from the crystal's. The coordination there is 5.9. So it keeps its phase.", "energies": {"about": "The film's energy over that of its crystal and the gases, for the area of its two faces, so it's their mean. The cell takes up 6 NH3 and gives off 6 H2O, as free molecules at 0 K.", "surface_energy_J_per_m2": {"r²SCAN+rVV10": 2.127, "r²SCAN": 1.912, "PBEsol": 1.714, "LDA": 1.953, "one-shot HSE06": 1.672, "spread_as_percent_of_the_main_value": 21}, "the_compound's_usual_phase": "rutile (P4₂/mnm)", "the_film's_energy_over_that_phase's_crystal_and_the_gases_meV_per_cation": {"r²SCAN+rVV10": 598.4, "r²SCAN": 538.1, "PBEsol": 482.4, "LDA": 549.6, "one-shot HSE06": 470.4}, "coverage": "5.55 × (O replaced by NH) per nm²", "energy_of_the_change_from_the_bare_film_eV": {"for": "each (O replaced by NH)", "r²SCAN+rVV10": 1.084, "r²SCAN": 1.117, "PBEsol": 1.014, "LDA": 0.991, "one-shot HSE06": 1.035, "methods_agree_on_the_sign": "yes"}}, "r²SCAN+rVV10_stress": {"about": "The film's stress beyond its crystal's, as the mean of its two faces. It's positive where a face would shrink, and x is along the cell's first axis.", "surface_stress_N_per_m": {"xx": 0.32, "yy": -1.62, "xy": -0.01}}, "levels_eV": {"the_top's_vacuum_over_the_bottom's": {"r²SCAN+rVV10": 0.03, "r²SCAN": 0.03, "PBEsol": 0.03, "LDA": 0.03}, "about_the_edges": "Against the vacuum beside each face. The film's own edges are its last filled and first empty levels, wherever in the film they lie. The crystal's edges are those of the bulk, placed by the mean potential at the middle layers' cations, so they leave out surface states and confinement.", "the_film's_own_edges": {"r²SCAN+rVV10": {"top": {"ionisation_energy": 6.15, "electron_affinity": 3.97}, "bottom": {"ionisation_energy": 6.12, "electron_affinity": 3.93}, "gap": 2.18}, "one-shot HSE06": {"top": {"ionisation_energy": 6.68, "electron_affinity": 3.06}, "bottom": {"ionisation_energy": 6.65, "electron_affinity": 3.03}, "gap": 3.62}}, "the_crystal's_edges": {"r²SCAN+rVV10": {"top": {"ionisation_energy": 6.24, "electron_affinity": 4.03}, "bottom": {"ionisation_energy": 6.21, "electron_affinity": 4.0}, "gap": 2.2}, "one-shot HSE06": {"top": {"ionisation_energy": 6.92, "electron_affinity": 3.11}, "bottom": {"ionisation_energy": 6.89, "electron_affinity": 3.08}, "gap": 3.81}}, "change_in_the_crystal's_ionisation_energy_from_the_bare_film_as_the_faces'_mean": {"r²SCAN+rVV10": -1.46, "one-shot HSE06": -1.46, "methods_agree_on_the_sign": "yes"}}, "r²SCAN+rVV10_structure": {"about": "Coordinations are Hoppe's effective ones, with their weighted bond lengths. An anion's charge is Bader's, with its hydrogens'. A face's anions are those down to 1.2 Å under its outer layer of cations.", "space_group_within_0.05_A": "P1", "its_cut_leaves_two_like_faces": true, "the_crystal": {"coordination": 6.0, "bond_A": 1.954, "bader_charge_e": 2.37, "anions": ["16 O on 3 cations at 1.95 Å, -1.18 e"]}, "layers_of_cations_from_the_top": {"coordination": [4.6, 5.8, 5.9, 5.9, 5.8, 4.6], "bond_A": [1.907, 1.951, 1.951, 1.95, 1.951, 1.907], "bader_charge_e": [2.23, 2.33, 2.36, 2.36, 2.33, 2.23]}, "spacings_between_them_A": [2.196, 2.319, 2.286, 2.321, 2.195], "their_changes_from_the_crystal's_percent": [-4.2, 1.2, -0.3, 1.3, -4.2], "each_face's_anions_and_any_foreign_ones_inside": {"top": ["1 NH on 2 cations at 1.93 Å, -0.99 e", "1 NH2 on 2 cations at 2.11 Å, -0.55 e", "2 O on 2 cations at 1.85 Å, -1.09 e", "4 O on 3 cations at 1.97 Å, -1.22 e"], "bottom": ["1 NH on 2 cations at 1.93 Å, -0.99 e", "1 NH2 on 2 cations at 2.11 Å, -0.55 e", "2 O on 2 cations at 1.85 Å, -1.09 e", "4 O on 3 cations at 1.97 Å, -1.22 e"], "inside": ["2 N on 3 cations at 1.90 Å, -1.35 e"]}, "cell_A": [[5.901, 0.0, 0.0], [0.0, 9.168, 0.0], [0.0, 0.0, 29.6]], "fractional_positions": {"H": "0.0013 0.7443 0.7642; 0.0026 0.1373 0.7609; 0.9984 0.5802 0.7434; 0.2551 0.8269 0.2573; 0.2513 0.3942 0.2395; 0.2518 0.9900 0.2358", "N": "0.0017 0.6876 0.7347; 0.0025 0.1986 0.7323; 0.2478 0.6072 0.6473; 0.0060 0.8588 0.3536; 0.2512 0.4542 0.2684; 0.2520 0.9347 0.2656", "O": "0.5072 0.6929 0.7260; 0.5016 0.1704 0.7257; 0.5044 0.3701 0.6700; 0.0001 0.8729 0.6698; 0.9992 0.3604 0.6665; 0.5056 0.8719 0.6653; 0.7541 0.6080 0.6472; 0.2542 0.1072 0.6461; 0.7503 0.1075 0.6458; 0.2550 0.4001 0.5882; 0.2490 0.9018 0.5881; 0.7559 0.9024 0.5879; 0.7488 0.4015 0.5873; 0.5024 0.6543 0.5691; 0.0026 0.1538 0.5691; 0.0012 0.6521 0.5682; 0.5018 0.1519 0.5681; 0.5014 0.8531 0.5100; 0.0023 0.8522 0.5095; 0.0031 0.3543 0.5093; 0.5009 0.3527 0.5092; 0.7520 0.6021 0.4912; 0.2520 0.6026 0.4910; 0.2504 0.1041 0.4910; 0.7541 0.1039 0.4908; 0.2539 0.9025 0.4326; 0.7532 0.4018 0.4320; 0.7500 0.9047 0.4316; 0.2505 0.4039 0.4312; 0.5059 0.6514 0.4135; 0.9987 0.6514 0.4130; 0.4977 0.1527 0.4121; 0.0050 0.1516 0.4117; 0.5028 0.3574 0.3544; 0.0001 0.3570 0.3541; 0.5001 0.8593 0.3535; 0.2548 0.6123 0.3351; 0.7478 0.1216 0.3341; 0.7495 0.6220 0.3315; 0.2539 0.1224 0.3297; 0.7521 0.4254 0.2750; 0.7469 0.9384 0.2742", "Ti": "0.2578 0.2381 0.6934; 0.7472 0.2382 0.6932; 0.7402 0.7474 0.6896; 0.2610 0.7485 0.6894; 0.4926 0.4976 0.6192; 0.0093 0.4931 0.6189; 0.0019 0.0021 0.6174; 0.5032 0.9988 0.6134; 0.7515 0.2573 0.5401; 0.2508 0.7458 0.5393; 0.7525 0.7421 0.5390; 0.2540 0.2488 0.5371; 0.9960 0.9981 0.4635; 0.4992 0.9926 0.4621; 0.0054 0.4973 0.4616; 0.5012 0.5060 0.4594; 0.7510 0.2477 0.3867; 0.2442 0.7480 0.3825; 0.7608 0.7500 0.3822; 0.2513 0.2476 0.3816; 0.9922 0.9969 0.3106; 0.5146 0.9955 0.3102; 0.5061 0.4915 0.3079; 0.9961 0.4914 0.3075"}}, "run_times": ["a crystal's r²SCAN+rVV10 relaxation in VASP, with steps from PET-MAD (6 atoms): 218 s on 8 vCPUs (AMD EPYC).", "a search of the faces with the learned potential PET-MAD, 5 runs (18 to 78 atoms): 155 to 429 s each on 16 vCPUs (AMD EPYC, Intel Xeon).", "a film's r²SCAN+rVV10 relaxation in VASP, with steps from PET-MAD (18 atoms): 491 s on 8 vCPUs (Intel Xeon).", "a film's r²SCAN+rVV10 relaxation in VASP, with steps from PET-MAD, 9 runs (78 atoms): 1,096 to 2,353 s each on 16 vCPUs (AMD EPYC).", "relaxations with the learned potential PET-MAD (78 atoms): 38 s on 8 vCPUs (Intel Xeon).", "a film's single points in VASP, in r²SCAN+rVV10, r²SCAN, PBEsol and the LDA, with Bader's charges by critic2 (78 atoms): 2,570 s on 16 vCPUs (AMD EPYC).", "a film's one-shot HSE06 single point in VASP, after one in r²SCAN+rVV10 (78 atoms): 2,662 s on 32 vCPUs (AMD EPYC).", "a crystal's single points in VASP, in r²SCAN+rVV10, r²SCAN, PBEsol and the LDA, with Bader's charges by critic2, 3 runs (6 to 24 atoms): 78 to 435 s each on 8 vCPUs (AMD EPYC, Intel Xeon).", "a crystal's one-shot HSE06 single point in VASP, after one in r²SCAN+rVV10 (24 atoms): 330 s on 16 vCPUs (Intel Xeon).", "a crystal's one-shot HSE06 single point in VASP, after one in r²SCAN+rVV10, 2 runs (6 atoms): 182 to 351 s each on 8 vCPUs (AMD EPYC).", "a film's single points in VASP, in r²SCAN+rVV10, r²SCAN, PBEsol and the LDA, with Bader's charges by critic2 (18 atoms): 339 s on 8 vCPUs (AMD EPYC).", "a film's one-shot HSE06 single point in VASP, after one in r²SCAN+rVV10 (18 atoms): 301 s on 16 vCPUs (AMD EPYC).", "a film's HSE06 single point in VASP, after one in r²SCAN+rVV10 (18 atoms): 3,705 s on 32 vCPUs (AMD EPYC).", "a crystal's HSE06 single point in VASP, after one in r²SCAN+rVV10 (6 atoms): 1,736 s on 16 vCPUs (AMD EPYC).", "a molecule's r²SCAN+rVV10 relaxation in VASP, and its single points in the other functionals, 2 runs (3 to 4 atoms): 344 to 457 s each on 16 vCPUs (AMD EPYC, Intel Xeon)."]}